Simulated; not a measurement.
{"formula": "SnTaV3O12", "space_group": "R3c", "property": "second-order optical susceptibility", "method": {"name": "r²SCAN perturbation theory to third order, for the electrons at low frequency with the ions held", "program": "The DFT code, with our own scripts for the figures over directions", "known_error": "In our tests on 17 crystals with gaps over 1.5 eV in r²SCAN, a main entry was typically 15% from the one measured with infrared light and at worst 3 times it, in NaNO₂, and small entries were far rougher."}, "notes": ["The response has local fields but no excitons, and keeps r²SCAN's own gap, which is about 3.0 eV on its k-mesh, though a mesh can miss the band edges.", "d is half of χ⁽²⁾, in Voigt's notation with x along a and z along c. Symmetry, and Kleinman's at low frequency, gives the entries that aren't listed, and all change sign in the inverted crystal.", "A powder's d is Kurtz and Perry's root mean square over orientations, which ignores phase matching. The largest d is a size, without its sign.", "Miller's ratio is the powder's d over the cube of the mean linear susceptibility.", "Where a cation has a lone pair, as Pb, Bi and Sn can, r²SCAN can greatly overstate the polar distortion, as it did in PbTiO₃ and Sn₂P₂S₆.", "The values leave out spin–orbit coupling.", "The remaining notes are on the crystal's structure and ground state.", "In our tests on thirteen oxides of pentavalent V, the gap in r²SCAN was from 13% narrower than the measured one to 30% wider, and more often wider."], "values": {"powder_d_pm_per_V": 1.7, "largest_d_with_pump_and_harmonic_polarised_alike_pm_per_V": 2.34, "light_polarised_for_that_d": "along c", "d_pm_per_V": {"d33": -2.34, "d31": -1.12, "d22": 0.31}, "refractive_indices_for_light_polarised": {"across c": 1.952, "along c": 1.896}, "miller_ratio_pm_per_V": 0.083}, "structure": {"cell": {"a": 9.192, "c": 23.598}, "sites": [["Sn", "6a", 0, 0, 0.0003], ["Ta", "6a", 0, 0, 0.2175], ["V", "18b", 0.0515, 0.3867, 0.2743], ["O", "18b", 0.032, 0.1904, 0.2616], ["O", "18b", 0.0389, 0.1976, 0.5501], ["O", "18b", 0.171, 0.473, 0.6177], ["O", "18b", 0.1777, 0.4791, 0.3315]], "relaxed_in": "r²SCAN", "starting_structure": "a guess, made by putting other elements into another crystal's structure, and relaxing or resizing it with learned potentials"}, "ground_state": {"method": "r²SCAN", "program": "dft", "energy_above_hull_meV_per_atom": 0, "magnetic_order": "none"}, "run_times": {"this_property": ["r²SCAN DFPT Raman tensors and χ⁽²⁾ with their ground state (34 atoms, 2×2×2 k-mesh, further k-points of its own for the field's response): 3.9 min on 16 vCPUs (Intel Xeon)."]}}